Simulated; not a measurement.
{"material": "HfO2 with Nd on 6.25% of the cation sites and compensating vacancies on 1.56% of the O sites, as a (001) film at -2% biaxial strain", "series": ["HfO2 with 2 X on cation sites and 1 anion vacancy, in a cell of 32 formula units, as a (001) film at -2% strain: the element X changes", "Fluorite oxides with 2 Nd on cation sites and 1 anion vacancy, in a cell of 32 formula units, as a (001) film at -2% strain: the host changes", "HfO2 with 2 Nd on cation sites and 1 anion vacancy, in a cell of 32 formula units, as a (001) film: the strain changes"], "method": "Plane-wave PAW DFT in our DFT code, with static nuclei, in a neutral periodic cell of 32 formula units, Hf30Nd2O63. Structures were searched with the learned potential PET-MAD, which also proposed the steps, and relaxed on r²SCAN+rVV10's forces at the k-point (¼, ¼, ¼). Values in r²SCAN, PBEsol and LDA are each relaxed again in that functional, on its own lattice, and HSE06's are single points on the r²SCAN+rVV10 structures. Energies, gaps and charges are taken on four k-points that include Γ, after a search for lower electronic states, which also tries spin in the main method, and in the others if the gap is narrow. A gap is between the last filled and the first empty level there, a defect's included. The smooth cutoff is centred at 570 eV, or 510 eV in HSE06. The film is a bulk cell with no surfaces, whose plane is held at this strain from the same composition's stress-free polar phase (positive is tensile). It can stretch and shear out of that plane. The polar phase's long axis is a, its polar and spacer layers alternate along b, and its polar axis is c. Space groups are those of the pure oxides. Each phase was tested for a plateau by relaxing its atoms further, towards 0.001 eV/Å, and then its cell if they moved, and any fall of over 0.5 meV per formula unit was kept. The cations are in one fixed quasi-random arrangement. The 4f shell of Nd is held in the core. Coordinations are Hoppe's effective ones, with their weighted bond lengths. PET-MAD tried each compensating vacancy or guest anion on each site in turn, separately in each stress-free phase. The search for the tetragonal phase leans against forms in which Hf and Zr lose their eighth bond, and of two searches for a sevenfold phase, one that keeps it whole is preferred to one that half collapses. Each rival phase is clamped to the same plane, in the lowest of the orientations that fit it best. The polar phase has the film's named orientation, and is listed again in its own lowest one, which is the fair match for its rivals. Lattices are in the first one's axes. The orientations that are tried follow the pure phase's shape and symmetry, so with dopants or vacancies an untried one can lie lower. The other methods keep the main one's orientations, which needn't be their lowest, as the functionals differ in how far they favour a denser one. A phase that wasn't found may last in an orientation that fits less well. Two cells' levels are lined up by the mean electrostatic potential at their O atoms. There is no vibrational, surface or interface energy.", "known_errors": ["The checks against measurements give mean differences, for r²SCAN+rVV10 unless another method is named. Our marks were set beforehand. A value's is in brackets, and changes between compositions or stresses have to be within 50% of their size, with 80% going the right way.", "The polar phase's lattice constants, against measured ones of HfO2 with Ce, Y or Zr and of ZrO2: 0.6% off on 16 values (mark 1%). This met our marks.", "The HSE06 gap, against a film of Hf0.5Zr0.5O2: 6% too high on 1 value (mark 10%). This met our marks.", "The tetragonal phase's energy over the monoclinic's at 0 K, against the heats of that change in hot HfO2 and ZrO2: 28% too high on 2 values (mark 30%); the change is 98% off. This missed our marks.", "Whether the dopants with which one lab found a high remanent polarisation (Y, La, Sr, Ba, Nd, Sm and Er) favour polar over monoclinic HfO2, at 6.25%, more than those with a low one (Al, Ga, In, Mg, Co and Ni): 42 of 42 pairs go the right way. This met our marks. The order within either group wasn't tested.", "Which way HfO2's phases move with more Y, Sr, Ba, Mg or Ce, against experiment: 5 of 6 go the right way. This met our marks. The wrong one is Mg's.", "Other dopants weren't checked, nor the effects of vacancies or strain.", "VASP's r²SCAN+rVV10 differs by 6% on 23 energies (of 36 meV per formula unit on average).", "In undoped crystals, on 33 energies (of 47 meV per formula unit on average), the differences from the RPA are 6% for r²SCAN+rVV10, 33% for r²SCAN, 13% for PBEsol, 35% for LDA and 50% for HSE06.", "A doped cell's stress-free phases are searched twice, the second time harder. So a lower form may remain.", "Another quasi-random arrangement of the dopants changed 84 energies between phases by 24% on average, and 28 meV per formula unit at most."], "doubts": ["Some of these results are doubtful; see the notes after them."], "energy_over_the_polar_phase_meV_per_formula_unit": {"monoclinic (P2₁/c)": {"r²SCAN+rVV10": -11.5, "r²SCAN": -26.0, "PBEsol": -26.0, "LDA": -14.5, "HSE06": -30.2, "methods_agree_on_the_sign": "yes"}, "antipolar orthorhombic (Pbca)": {"r²SCAN+rVV10": -42.0, "r²SCAN": -37.2, "PBEsol": -38.5, "LDA": -42.0, "HSE06": -47.2, "methods_agree_on_the_sign": "yes"}, "tetragonal (P4₂/nmc)": {"r²SCAN+rVV10": 36.3, "r²SCAN": 38.1, "PBEsol": 29.1, "LDA": 19.4, "HSE06": 27.6, "methods_agree_on_the_sign": "yes"}, "non-polar orthorhombic (Pbcn)": {"r²SCAN+rVV10": 48.3, "r²SCAN": 9.0, "HSE06": -16.2, "methods_agree_on_the_sign": "no among these, but there is no value in PBEsol and LDA"}, "best-oriented polar": {"r²SCAN+rVV10": -23.6, "r²SCAN": -22.5, "PBEsol": -22.7, "LDA": -24.1, "HSE06": -33.5, "methods_agree_on_the_sign": "yes"}}, "lowest_of_these": {"r²SCAN+rVV10": "antipolar", "r²SCAN": "antipolar", "PBEsol": "antipolar", "LDA": "antipolar", "HSE06": "antipolar"}, "changes": {"from": "HfO2 with Nd on 6.25% of the cation sites and compensating vacancies on 1.56% of the O sites, as a (001) film at 0% biaxial strain", "the monoclinic (P2₁/c) phase's energy over that of the polar phase in the film's named orientation, in meV per formula unit": {"r²SCAN+rVV10": 4.7, "r²SCAN": 3.7, "PBEsol": 5.9, "LDA": 7.1, "HSE06": 4.6, "methods_agree_on_the_sign": "yes"}, "the antipolar orthorhombic (Pbca) phase's energy over that of the polar phase in the film's named orientation, in meV per formula unit": {"r²SCAN+rVV10": -28.5, "r²SCAN": -25.9, "PBEsol": -27.6, "LDA": -31.5, "HSE06": -36.1, "methods_agree_on_the_sign": "yes"}, "the tetragonal (P4₂/nmc) phase's energy over that of the polar phase in the film's named orientation, in meV per formula unit": {"r²SCAN+rVV10": -29.7, "r²SCAN": -29.7, "PBEsol": -29.2, "LDA": -33.7, "HSE06": -32.8, "methods_agree_on_the_sign": "yes", "note": "In the other case the tetragonal cell has lost many of its eighth bonds."}, "the best-oriented polar phase's energy over that of the polar phase in the film's named orientation, in meV per formula unit": {"r²SCAN+rVV10": -23.6, "r²SCAN": -22.5, "PBEsol": -22.7, "LDA": -24.1, "HSE06": -33.5, "methods_agree_on_the_sign": "yes"}, "the polar phase's gap, in eV": {"r²SCAN+rVV10": 0.04, "r²SCAN": 0.03, "PBEsol": 0.01, "LDA": 0.01, "HSE06": 0.03, "methods_agree_on_the_sign": "too close to tell"}, "the polar phase's last filled and first empty levels, in eV": {"HSE06": [0.07, 0.1]}}, "phases": {"polar orthorhombic (Pca2₁)": {"search": "PET-MAD relaxed 17 starts, of which 17 kept this phase, and r²SCAN+rVV10 refined 1.", "r²SCAN+rVV10": {"a_b_c_A": [5.153, 4.94, 5.152], "angles_deg": [89.7, 90.0, 90.0], "volume_per_cation_site_A3": 32.78, "by_element": {"Nd": {"coordination": 6.4, "bond_A": 2.332, "bader_charge_e": 2.19}, "Hf": {"coordination": 6.7, "bond_A": 2.114, "bader_charge_e": 2.72}, "O": {"coordination": 3.4, "bond_A": 2.118, "bader_charge_e": -1.36}}, "mean_anion_shifts_from_fluorite_A": {"tetragonal_along_a": 0.336, "polar_along_c": 0.29, "antipolar_along_c": 0.291}, "mean_stress_in_the_plane_GPa": -9.6, "rms_shift_from_the_pure_phase_A": 0.13}, "r²SCAN": {"a_b_c_A": [5.169, 4.953, 5.166], "angles_deg": [89.7, 89.9, 90.0]}, "PBEsol": {"a_b_c_A": [5.149, 4.94, 5.151], "angles_deg": [89.6, 89.9, 90.0]}, "LDA": {"a_b_c_A": [5.102, 4.9, 5.109], "angles_deg": [89.6, 89.9, 90.0]}, "gap_eV": {"r²SCAN+rVV10": 3.9, "r²SCAN": 3.95, "PBEsol": 3.42, "LDA": 3.38, "HSE06": 4.97}, "lowest_sites_found": [{"what": "anion vacancy", "bonded_sites": ["Hf", "Hf", "Nd"], "nearest_dopant_A": 2.0}]}, "monoclinic (P2₁/c)": {"search": "PET-MAD relaxed 18 starts, of which 18 kept this phase, and r²SCAN+rVV10 refined 2.", "r²SCAN+rVV10": {"a_b_c_A": [5.153, 4.94, 5.341], "angles_deg": [97.6, 90.1, 90.0], "volume_per_cation_site_A3": 33.69, "by_element": {"Nd": {"coordination": 6.1, "bond_A": 2.302, "bader_charge_e": 2.19}, "Hf": {"coordination": 6.6, "bond_A": 2.108, "bader_charge_e": 2.71}, "O": {"coordination": 3.3, "bond_A": 2.113, "bader_charge_e": -1.36}}, "mean_stress_in_the_plane_GPa": -9.5}, "r²SCAN": {"a_b_c_A": [5.169, 4.953, 5.377], "angles_deg": [97.8, 90.1, 90.0]}, "PBEsol": {"a_b_c_A": [5.149, 4.94, 5.359], "angles_deg": [98.0, 90.1, 90.0]}, "LDA": {"a_b_c_A": [5.102, 4.9, 5.303], "angles_deg": [97.9, 90.1, 90.0]}, "gap_eV": {"r²SCAN+rVV10": 4.05, "r²SCAN": 4.09, "PBEsol": 3.55, "LDA": 3.51, "HSE06": 5.12}, "last_filled_and_first_empty_levels'_shifts_from_the_polar_phase_eV": {"HSE06": [-0.1, 0.05]}, "lowest_sites_found": [{"what": "anion vacancy", "bonded_sites": ["Hf", "Hf", "Nd"], "nearest_dopant_A": 2.0}]}, "antipolar orthorhombic (Pbca)": {"search": "PET-MAD relaxed 17 starts, of which 17 kept this phase, and r²SCAN+rVV10 refined 1.", "r²SCAN+rVV10": {"a_b_c_A": [5.153, 4.94, 5.255], "angles_deg": [90.2, 90.2, 90.0], "volume_per_cation_site_A3": 33.44, "by_element": {"Nd": {"coordination": 6.4, "bond_A": 2.341, "bader_charge_e": 2.2}, "Hf": {"coordination": 6.7, "bond_A": 2.132, "bader_charge_e": 2.72}, "O": {"coordination": 3.4, "bond_A": 2.135, "bader_charge_e": -1.37}}, "mean_stress_in_the_plane_GPa": -0.1}, "r²SCAN": {"a_b_c_A": [5.169, 4.953, 5.267], "angles_deg": [90.2, 90.2, 90.0]}, "PBEsol": {"a_b_c_A": [5.149, 4.94, 5.252], "angles_deg": [90.2, 90.1, 90.0]}, "LDA": {"a_b_c_A": [5.102, 4.9, 5.21], "angles_deg": [90.2, 90.1, 90.0]}, "gap_eV": {"r²SCAN+rVV10": 4.03, "r²SCAN": 4.13, "PBEsol": 3.58, "LDA": 3.51, "HSE06": 5.11}, "last_filled_and_first_empty_levels'_shifts_from_the_polar_phase_eV": {"HSE06": [-0.12, 0.02]}, "lowest_sites_found": [{"what": "anion vacancy", "bonded_sites": ["Hf", "Hf", "Nd"], "nearest_dopant_A": 2.0}]}, "tetragonal (P4₂/nmc)": {"search": "PET-MAD relaxed 19 starts, of which 19 kept this phase, and r²SCAN+rVV10 refined 3.", "r²SCAN+rVV10": {"a_b_c_A": [5.153, 4.94, 5.155], "angles_deg": [89.5, 90.2, 90.0], "volume_per_cation_site_A3": 32.8, "by_element": {"Nd": {"coordination": 7.8, "bond_A": 2.386, "bader_charge_e": 2.21}, "Hf": {"coordination": 6.7, "bond_A": 2.122, "bader_charge_e": 2.73}, "O": {"coordination": 3.4, "bond_A": 2.133, "bader_charge_e": -1.37}}, "mean_stress_in_the_plane_GPa": -8.1, "rms_shift_from_the_pure_phase_A": 0.28, "share_of_Hf_and_Zr_with_eight_bonds_of_those_that_vacancies_allow": 0.57}, "r²SCAN": {"a_b_c_A": [5.169, 4.953, 5.17], "angles_deg": [89.6, 90.3, 90.0]}, "PBEsol": {"a_b_c_A": [5.149, 4.94, 5.153], "angles_deg": [90.0, 90.2, 90.0]}, "LDA": {"a_b_c_A": [5.102, 4.9, 5.101], "angles_deg": [89.8, 89.9, 90.0]}, "gap_eV": {"r²SCAN+rVV10": 4.77, "r²SCAN": 4.83, "PBEsol": 4.32, "LDA": 4.09, "HSE06": 5.94}, "last_filled_and_first_empty_levels'_shifts_from_the_polar_phase_eV": {"HSE06": [-0.04, 0.93]}, "lowest_sites_found": [{"what": "anion vacancy", "bonded_sites": ["Hf", "Hf", "Hf", "Hf"], "nearest_dopant_A": 4.2}]}, "non-polar orthorhombic (Pbcn)": {"search": "PET-MAD relaxed 17 starts, of which 17 kept this phase, and r²SCAN+rVV10 refined 1.", "r²SCAN+rVV10": {"a_b_c_A": [5.153, 4.94, 5.68], "angles_deg": [90.1, 90.2, 90.0], "volume_per_cation_site_A3": 36.14, "by_element": {"Nd": {"coordination": 5.9, "bond_A": 2.333, "bader_charge_e": 2.21}, "Hf": {"coordination": 5.7, "bond_A": 2.073, "bader_charge_e": 2.73}, "O": {"coordination": 2.8, "bond_A": 2.079, "bader_charge_e": -1.37}}, "mean_stress_in_the_plane_GPa": -3.0}, "r²SCAN": {"a_b_c_A": [5.169, 4.953, 5.738], "angles_deg": [90.1, 90.2, 90.0]}, "gap_eV": {"r²SCAN+rVV10": 3.81, "r²SCAN": 3.82, "HSE06": 4.87}, "last_filled_and_first_empty_levels'_shifts_from_the_polar_phase_eV": {"HSE06": [-0.28, -0.38]}, "lowest_sites_found": [{"what": "anion vacancy", "bonded_sites": ["Hf", "Hf", "Nd"], "nearest_dopant_A": 2.0}]}, "best-oriented polar": {"search": "PET-MAD relaxed 18 starts, of which 18 kept this phase, and r²SCAN+rVV10 refined 1.", "r²SCAN+rVV10": {"a_b_c_A": [5.153, 4.94, 5.278], "angles_deg": [90.1, 90.0, 90.0], "volume_per_cation_site_A3": 33.59, "by_element": {"Nd": {"coordination": 6.4, "bond_A": 2.343, "bader_charge_e": 2.2}, "Hf": {"coordination": 6.6, "bond_A": 2.127, "bader_charge_e": 2.72}, "O": {"coordination": 3.3, "bond_A": 2.132, "bader_charge_e": -1.37}}, "mean_stress_in_the_plane_GPa": -1.0}, "r²SCAN": {"a_b_c_A": [5.169, 4.953, 5.295]}, "PBEsol": {"a_b_c_A": [5.149, 4.94, 5.275], "angles_deg": [90.1, 89.9, 90.0]}, "LDA": {"a_b_c_A": [5.102, 4.9, 5.227], "angles_deg": [90.1, 89.9, 90.0]}, "gap_eV": {"r²SCAN+rVV10": 3.93, "r²SCAN": 3.98, "PBEsol": 3.47, "LDA": 3.43, "HSE06": 5.0}, "last_filled_and_first_empty_levels'_shifts_from_the_polar_phase_eV": {"HSE06": [-0.08, -0.04]}}}, "r²SCAN+rVV10_structure_of_the_polar_phase": {"cell_A": [[10.306, 0.0, 0.0], [0.0, 9.879, 0.0], [0.007, 0.054, 10.304]], "fractional_positions": {"Nd": "0.0095 0.0009 0.0074; 0.2454 0.4928 0.2513", "Hf": "0.0163 0.0104 0.4989; 0.9789 0.2469 0.2539; 0.9802 0.2415 0.7515; 0.0143 0.5124 0.0013; 0.0158 0.5128 0.5023; 0.9861 0.7393 0.2513; 0.9809 0.7372 0.7458; 0.2365 0.0182 0.2565; 0.2315 0.0064 0.7458; 0.2621 0.2325 0.9828; 0.2654 0.2390 0.5070; 0.2322 0.5111 0.7486; 0.2668 0.7408 0.9959; 0.2658 0.7440 0.4998; 0.5163 0.0086 0.0027; 0.5184 0.0073 0.5035; 0.5026 0.2354 0.2592; 0.4851 0.2402 0.7524; 0.5136 0.5124 0.9948; 0.5135 0.5139 0.4961; 0.4823 0.7470 0.2474; 0.4823 0.7412 0.7482; 0.7401 0.0085 0.2504; 0.7336 0.0087 0.7516; 0.7646 0.2448 0.0008; 0.7680 0.2424 0.5038; 0.7297 0.5154 0.2493; 0.7300 0.5098 0.7465; 0.7661 0.7363 0.9941; 0.7660 0.7419 0.4992", "O": "0.1434 0.1669 0.1342; 0.1206 0.1572 0.3779; 0.1273 0.1479 0.6244; 0.1247 0.1535 0.8663; 0.0502 0.4182 0.1853; 0.1809 0.4128 0.4596; 0.0603 0.4173 0.6946; 0.1920 0.4183 0.9559; 0.1242 0.6632 0.1191; 0.1196 0.6487 0.3770; 0.1307 0.6482 0.6239; 0.1187 0.6430 0.8710; 0.0690 0.9206 0.2159; 0.1916 0.9229 0.4420; 0.0635 0.9108 0.6800; 0.1933 0.9067 0.9183; 0.3833 0.1389 0.1280; 0.3757 0.1091 0.3771; 0.3830 0.1056 0.6252; 0.3712 0.0966 0.8732; 0.4166 0.3532 0.4075; 0.3124 0.3344 0.6899; 0.4308 0.3398 0.9306; 0.3862 0.6167 0.1178; 0.3744 0.6182 0.3788; 0.3779 0.6014 0.6243; 0.3687 0.6037 0.8710; 0.3210 0.8570 0.1701; 0.4338 0.8464 0.4270; 0.3180 0.8386 0.6776; 0.4408 0.8372 0.9292; 0.6349 0.1459 0.1277; 0.6245 0.1450 0.3812; 0.6323 0.1474 0.6286; 0.6145 0.1469 0.8795; 0.5407 0.4145 0.1780; 0.6740 0.4073 0.4252; 0.5620 0.4099 0.6746; 0.6798 0.4120 0.9283; 0.6300 0.6479 0.1238; 0.6181 0.6503 0.3732; 0.6272 0.6470 0.6213; 0.6193 0.6478 0.8709; 0.5682 0.9177 0.1844; 0.6858 0.9116 0.4300; 0.5653 0.9118 0.6809; 0.6844 0.9145 0.9345; 0.8754 0.1187 0.1363; 0.8695 0.1047 0.3800; 0.8809 0.1030 0.6257; 0.8586 0.1140 0.8707; 0.8025 0.3445 0.1842; 0.9302 0.3430 0.4340; 0.8134 0.3401 0.6804; 0.9370 0.3367 0.9376; 0.8765 0.6059 0.1228; 0.8663 0.6045 0.3716; 0.8767 0.6022 0.6224; 0.8665 0.5926 0.8712; 0.8257 0.8475 0.1682; 0.9353 0.8364 0.4354; 0.8119 0.8377 0.6785; 0.9263 0.8234 0.9155"}}, "notes_on_the_results": {"doubts": ["The cell that is listed as tetragonal is so only on average. It has distorted with the cell's own period, and only 57% of the Hf and Zr that could have eight bonds keep them. An undistorted tetragonal phase would lie higher.", "In PBEsol, the Pbcn phase relaxed to a structure nearer to the monoclinic phase. It ended 0.21 Å rms from the pure monoclinic phase, with 0 atoms over 0.7 Å from its sites, and 33% of the way to the tetragonal phase.", "In LDA, the Pbcn phase relaxed to a structure nearer to the polar phase. It ended 0.12 Å rms from the pure polar phase, with 0 atoms over 0.7 Å from its sites, and 6% of the way to another variant of it."]}, "run_times": ["one phase's search with PET-MAD, and its r²SCAN+rVV10 relaxations in our DFT code, 5 runs (95 atoms): 662 to 1,686 s each on 4 vCPUs (AMD EPYC).", "one phase's search with PET-MAD, and its r²SCAN+rVV10 relaxations in our DFT code, 5 runs (95 atoms): 672 to 2,782 s each on 8 vCPUs (AMD EPYC, Intel Xeon).", "tighter r²SCAN+rVV10 relaxations of the phases in our DFT code, 7 runs (95 atoms): 76 to 137 s each on 8 vCPUs (AMD EPYC 9755, Intel Xeon).", "one phase's r²SCAN+rVV10 relaxations in our DFT code as a clamped film, with starts and steps from PET-MAD, 6 runs (95 atoms): 234 to 1,246 s each on 8 vCPUs (AMD EPYC, AMD EPYC 9755, Intel Xeon).", "r²SCAN+rVV10 single points in our DFT code, with a search for lower electronic states and Bader charges (95 atoms): 2,799 s on 8 vCPUs (AMD EPYC 9755).", "the phases, bands and saddle relaxed again in r²SCAN, in our DFT code, with steps from PET-MAD (95 atoms): 3,505 s on 8 vCPUs (AMD EPYC 9755).", "tighter r²SCAN relaxations of the phases in our DFT code (95 atoms): 549 s on 8 vCPUs (AMD EPYC 9755).", "r²SCAN single points in our DFT code, with a search for lower electronic states (95 atoms): 1,484 s on 8 vCPUs (AMD EPYC 9755).", "the phases, bands and saddle relaxed again in PBEsol, in our DFT code, with steps from PET-MAD (95 atoms): 2,996 s on 8 vCPUs (AMD EPYC 9755).", "tighter PBEsol relaxations of the phases in our DFT code (95 atoms): 323 s on 8 vCPUs (AMD EPYC 9755).", "PBEsol single points in our DFT code, with a search for lower electronic states (95 atoms): 843 s on 8 vCPUs (AMD EPYC 9755).", "the phases, bands and saddle relaxed again in LDA, in our DFT code, with steps from PET-MAD (95 atoms): 3,710 s on 8 vCPUs (AMD EPYC 9755).", "tighter LDA relaxations of the phases in our DFT code (95 atoms): 308 s on 8 vCPUs (AMD EPYC 9755).", "LDA single points in our DFT code, with a search for lower electronic states (95 atoms): 615 s on 8 vCPUs (AMD EPYC 9755).", "HSE06 single points in our DFT code, with a search for lower electronic states (95 atoms): 92 s on one H100."]}